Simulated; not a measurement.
{"formula": "MgHg3Se4", "space_group": "P-43m", "property": "effective masses", "method": {"name": "r²SCAN+rVV10 without spin–orbit coupling or phonons, as the bare bands' conductivity masses, averaged over each edge's carriers at 300 K", "program": "The DFT code and BoltzTraP2 26.3.1"}, "notes": ["The distance to the next band is the least at one k-point, among the states within 0.1 eV of the edge.", "A density-of-states mass gives the effective density of states at 300 K, and can lie under the conductivity mass where a band isn't parabolic.", "Spin–orbit coupling on its heavy atoms can change the masses markedly.", "Spin–orbit coupling splits a degenerate valence top, and in our tests on nine cubic crystals made the holes' density-of-states mass 1.8 times lighter.", "The remaining notes are on the crystal's structure and ground state.", "The ground state's two gaps alone don't show whether spin–orbit coupling has inverted the bands."], "caution": "Some of these results are doubtful; see the notes after them.", "structure": {"cell": {"a": 6.089}, "sites": [["Mg", "1a", 0, 0, 0], ["Hg", "3c", 0, 0.5, 0.5], ["Se", "4e", 0.2437, 0.2437, 0.2437]], "relaxed_in": "r²SCAN+rVV10", "starting_structure": "a calculated one, made by putting other elements into a structure from the Materials Project or the Crystallography Open Database and relaxing it with the learned potential PET-OMat"}, "values": {"electron_mass_mₑ": 0.048, "electron_density_of_states_mass_mₑ": 0.04, "effective_density_of_conduction_states_at_300_K_per_cm3": 2e+17, "conduction_bottom_at": "Γ", "distance_to_the_next_conduction_band_eV": 2.48, "hole_mass_mₑ": 0.8, "hole_density_of_states_mass_mₑ": 2.3, "effective_density_of_valence_states_at_300_K_per_cm3": 9e+19, "valence_top_at": "Γ", "distance_to_the_next_valence_band_eV": 0.0}, "ground_state": {"method": "r²SCAN+rVV10", "program": "dft", "energy_above_hull_meV_per_atom": 37, "magnetic_order": "none"}, "notes_on_the_results": {"notes": ["Three bands meet at the valence top.", "The gap of these bands, 0.29 eV, is well under HSE06's with spin–orbit coupling, 0.64, so a light band's mass is probably too light.", "The remaining notes are on the crystal's structure and ground state.", "In r²SCAN+rVV10, a gap as narrow as this crystal's is often half the real one, or less."], "on_the_method": {"known_error": "These bands' gap is far from HSE06's, which our tests don't cover, and a light band's mass can then be off by a factor of two or more."}}, "run_times": {"this_property": ["r²SCAN+rVV10 single point with band energies, 2 runs (8 atoms, 5×5×5 k-mesh): 7 s (bands at 19 k-points) and 22 s (bands at 75 k-points) on 4 vCPUs (AMD EPYC).", "r²SCAN+rVV10 single point with band energies, 4 runs (8 atoms, 5×5×5 k-mesh): from 7 s (bands at 215 k-points) to 15 s (bands at 320 k-points) on 16 vCPUs (AMD EPYC), summing to 45 s.", "BoltzTraP2, band interpolation and Boltzmann transport (8 atoms, 4 bands, 459 irreducible k-points): 12 s on 4 vCPUs (AMD EPYC).", "Together these used 15 vCPU-minutes."]}}